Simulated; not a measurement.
{"formula": "Ba3NpO6", "space_group": "C2/m", "property": "Bader charges", "method": {"name": "r²SCAN+U (U = 1 eV on Np), with Bader's analysis of the density", "program": "our DFT code", "known_error": "In our tests on over 100 crystals, our DFT code's and VASP's mean charges of an element differed by 0.01 e in the median, and by about 0.3 e at most, in perchlorates, where our DFT code's match a calculation with all the electrons."}, "notes": ["A Bader charge is not an oxidation state: in a salt it's usually smaller, and in an alloy it also counts how the atoms share the space.", "Our own script averages the atoms' charges, and gives any maximum of the density on a bond between two like atoms of a non-metal or metalloid to those atoms.", "The values leave out spin–orbit coupling.", "The remaining notes are on the crystal's structure and ground state.", "The ground state's moments on neptunium are the spins alone, without the orbital moments that spin–orbit coupling brings. The real moments on neptunium, and their order, may be quite different, or they may vanish.", "With spin–orbit coupling a gap in r²SCAN+U is usually too narrow, so it needn't be nearer the real one than the gap without.", "r²SCAN+U can choose the wrong magnetic order, or give one to a crystal that really has none."], "structure": {"cell": {"a": 10.888, "b": 6.306, "c": 6.451, "beta": 123.92}, "sites": [["Ba", "2a", 0, 0, 0], ["Ba", "4i", 0.2458, 0, 0.7265], ["Np", "2d", 0, 0.5, 0.5], ["O", "4i", 0.2884, 0, 0.1768], ["O", "8j", 0.067, 0.2708, 0.3514]], "relaxed_in": "r²SCAN+U (U = 1 eV on Np)", "starting_structure": "a calculated one from the Alexandria database"}, "values": {"mean_charges_e": {"Ba": 1.58, "Np": 2.78, "O": -1.25}, "mean_basin_volumes_Å3": {"Ba": 24.8, "Np": 13.9, "O": 15.9}}, "ground_state": {"method": "r²SCAN+U", "program": "our DFT code", "energy_above_hull_meV_per_atom": 10, "magnetic_order": "antiferromagnetic"}, "notes_on_the_results": {"notes": ["The remaining notes are on the crystal's structure and ground state.", "The crystal lies 10 meV per atom above another structure of this formula, one from our own calculations in space group P2_1/c."]}, "run_times": {"this_property": ["Our DFT code, r²SCAN+U single point with Bader charges (20 atoms, 108 k-points, spin-polarised): 28 s on 16 vCPUs (AMD EPYC)."]}}